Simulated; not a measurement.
{"formula": "Li3Sc2PuS6", "space_group": "C2/m", "property": "refractive index and optical absorption", "method": {"name": "r²SCAN by independent particles, moved to HSE06's gap, without excitons, local fields, phonons or spin–orbit coupling", "program": "dft", "known_error": "We have no test on magnets, and in our tests on 54 other crystals with direct gaps over 1.2 eV, it missed the refractive index measured below the gap by 3% on average."}, "notes": ["Spin–orbit coupling, which is left out, splits a partly filled f shell, and may change the gap and this spectrum markedly.", "The onsets share the error of HSE06's gap. We have no test on such magnets, and in our tests on four magnetic dioxides of actinides HSE06 missed the measured gap by 0.3 eV on average.", "The remaining notes are on the crystal's structure and ground state.", "A partly filled 5f shell has several states in r²SCAN, and a calculation can end in one that is up to 0.1 eV per atom above the lowest, with another gap and another ranking of the magnetic orders.", "r²SCAN puts the filled 5f levels of plutonium too high and the empty ones too low, so the real gap may be much wider than r²SCAN's.", "With spin–orbit coupling a gap in r²SCAN is usually too narrow, so it needn't be nearer the real one than the gap without.", "r²SCAN can choose the wrong magnetic order, or give one to a crystal that really has none."], "caution": "Some of these results are doubtful; see the notes after them.", "values": {"refractive_index_at_long_wavelengths": 2.41, "electronic_permittivity": 5.79, "refractive_index_at_589_nm": 2.59, "refractive_index_at_589_nm_by_polarisation": {"nearly perpendicular to the ab plane": 2.38, "at 5° from a": 2.69, "along b": 2.69}, "birefringence_at_long_wavelengths": 0.206, "birefringence_at_589_nm": 0.312, "abbe_number": null, "onset_of_direct_absorption_at_1_per_μm_eV": 2.4, "onset_above_band_gap_eV": 0.2, "onset_of_direct_absorption_at_10_per_μm_eV": 3.05, "direct_absorption_at_589_nm_per_μm": 0, "efficiency_of_an_ideal_solar_cell_0.5_μm_thick_by_direct_absorption_percent": 14.0}, "structure": {"cell": {"a": 6.604, "b": 11.405, "c": 6.482, "beta": 109.74}, "sites": [["Li", "2a", 0, 0, 0], ["Li", "4g", 0, 0.3293, 0], ["Sc", "4h", 0, 0.1664, 0.5], ["Pu", "2d", 0, 0.5, 0.5], ["S", "4i", 0.2298, 0, 0.7453], ["S", "8j", 0.2435, 0.1756, 0.2576]], "relaxed_in": "r²SCAN", "starting_structure": "a calculated one from the Alexandria database"}, "ground_state": {"method": "r²SCAN", "program": "dft", "energy_above_hull_meV_per_atom": 18, "magnetic_order": "antiferromagnetic", "kind_of_order_is_decided_in_this_method": false}, "notes_on_the_results": {"notes": ["Every transition is moved up by 1.34 eV, which makes the least direct gap 2.28 eV, as in HSE06. The band gap in HSE06 is 2.20 eV, and without phonons nothing is absorbed between the two.", "The transition across r²SCAN's least direct gap is forbidden or nearly so: its Kane energy 2|p|²/m is under 0.01 eV. The first transition at that point whose mean Kane energy is 1 eV or more lies 2.42 eV higher.", "Some polarisation reaches 1 per μm at 2.29 eV, and at 2.51 eV all of them do, a spread of 0.22 eV. The first polarisation lies at 32° from c and the last at 5° from c, 27° apart. In between, the strongest absorption falls back to 1.0 per μm, at 2.34 eV.", "Up to 9 eV, the mean ε₂, smoothed by 0.1 eV, has peaks of 2.2 at 3.8 eV, 8.4 at 5.0 eV and 7.6 at 6.8 eV.", "The mean index rises by 0.3086 from 656 to 486 nm, for an Abbe number of 5.2, which doesn't count, since the crystal absorbs at or near those wavelengths.", "Sunlight (AM1.5G) offers 10.7 mA/cm² above the band gap of 2.20 eV, of which a film 500 nm thick on a mirror, with no reflection at its front, absorbs 8.1 by direct transitions. With only the radiative loss of a perfect absorber with that gap, a film's efficiency would be 14.0%. That is as uncertain as the absorption near the edge.", "The shift exceeds the gap that it corrects, so the strength of the absorption near the edge is uncertain. Where that absorption is strong, the index is uncertain too, even at long wavelengths. In a magnet one shift for all transitions is crude, and those within an ion's own shell, which colour many such crystals, are missing. With Pu, spin–orbit coupling could lower the edge by anything from almost nothing to about 1.2 eV, and no value from this spectrum is corrected for that. If p, d or f levels of Pu form a band edge, spin–orbit coupling mixes them, which can brighten a weak or forbidden transition, though not one that parity forbids, and can shrink the spread between polarisations. r²SCAN misplaces the f levels of Pu, so the transitions from or to them are unreliable.", "The remaining notes are on the crystal's structure and ground state.", "The ground state's moments on plutonium are the spins alone, without the orbital moments that spin–orbit coupling brings. The real moments on plutonium, and their order, may be quite different, or they may vanish.", "The magnetic order is undecided, since the lowest states are too close to rank with confidence.", "The gap depends on the order: in r²SCAN and on the same k-points, another state, with a net moment of 5.0 μB per formula unit, has a gap that is 0.10 eV narrower."]}, "run_times": {"this_property": ["HSE06 single point with band energies (24 atoms, 24 k-points, bands at 7 k-points, spin-polarised): 17 min on 16 vCPUs (Intel Xeon).", "HSE06 single point with band energies (24 atoms, 24 k-points, bands at 7 k-points, spin-polarised): 5.2 min on 32 vCPUs (AMD EPYC).", "PBEsol+U single point, 2 runs (24 atoms, 9 k-points, spin-polarised): 7 to 20 s each on 4 vCPUs.", "PBEsol+U search for the lowest filling of the orbitals (24 atoms, 9 k-points, spin-polarised, light settings): 1.8 min on 4 vCPUs (Intel Xeon).", "r²SCAN single point with independent-particle optics, 2 runs (24 atoms, 96 k-points, spin-polarised): 81 s (1 k-point for the optics, 78 empty bands) and 30 min (134 empty bands, k·p interpolation between the k-points) on 16 vCPUs (Intel Xeon).", "Together these used 16 vCPU-hours."]}}